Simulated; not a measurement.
{"formula": "Sc5NiIr4", "space_group": "P4/mmm", "property": "magnetic ground state among collinear orders", "method": {"name": "r²SCAN", "program": "dft", "known_error": "On metals of V to Ni other than oxides and halides in our tests, it told rightly whether a magnet has a net moment or is an antiferromagnet in 82 of 96, made strong magnets' net moments 14% too large on average, and gave moments to 13 of 22 that have no magnetic order. Its competing phases and elements may have used any of our builds. Put on one zero, their energies agreed within 0.13 meV per atom in nine of ten, but about one magnetic run in fifty ended in another state."}, "notes": ["The moments are spins alone, and a site's is that within a sphere whose radius is about 0.4 of its atom's shortest bond.", "A label such as Ir2 counts that element's sites, in the structure's order.", "Plain r²SCAN's moments in the antiferromagnetic metals that we tested were about right where the measured ones are large, but 1 to 2 μB too high where those are about 2 μB or less. Plain r²SCAN also gives moments, small or large, to many metals that have no magnetic order."], "caution": "Some of these results are doubtful; see the notes after them.", "structure": {"cell": {"a": 3.17, "c": 16.325}, "sites": [["Sc", "1a", 0, 0, 0], ["Sc", "2g", 0, 0, 0.2014], ["Sc", "2g", 0, 0, 0.4027], ["Ni", "1d", 0.5, 0.5, 0.5], ["Ir", "2h", 0.5, 0.5, 0.1008], ["Ir", "2h", 0.5, 0.5, 0.3032]], "relaxed_in": "r²SCAN", "starting_structure": "a calculated one from the Alexandria database"}, "values": {"magnetic_order": "antiferromagnetic", "kind_of_order_is_decided_in_this_method": true, "net_moment_μB_per_formula_unit": 0.0, "site_moments_μB": {"Ni": [0.31, -0.31], "Ir2": [0.05, -0.05]}, "list_of_orders": [{"order": "the ground state's order (spins opposed in none of the Ni–Ni pairs at 3.16 Å and all at 16.38 Å)", "energy_meV_per_magnetic_atom": -4.6}, {"order": "spins opposed in all of the Ni–Ni pairs at 3.16 Å and all at 16.38 Å", "energy_meV_per_magnetic_atom": -3.7}, {"order": "parallel spins (0.2 μB on Ni)", "energy_meV_per_magnetic_atom": 0}]}, "ground_state": {"method": "r²SCAN", "program": "dft", "energy_above_hull_meV_per_atom": 13}, "notes_on_the_results": {"notes": ["By their coarse meshes of k-points, the list's energies can be several meV off.", "Spins are parallel out to 16.17 Å, and opposed in all of the Ni–Ni pairs at 16.33 Å and in all at 16.63 Å. The spins form alternating (001) layers, 16.3 Å apart. DFT often gives a metal weak moments that the real one lacks, so this one's may not be real.", "This is the lowest state found from seven collinear starts. The list's distances and energies, per Ni, are from rougher runs with fewer k-points, on the structure relaxed from parallel spins. With the two compared states relaxed and with the full k-points, this state lies 7.8 meV per Ni below the state without moments.", "Its bands and formation energy have no values with spin–orbit coupling, since the further runs for that didn't find the crystal's magnetic state again.", "The sizes of their spin moments in μB with the coupling, and in brackets without it, are: Ni 0.00 (0.29), net 0.00 (0.43) per formula unit."]}}